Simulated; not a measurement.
{"formula": "K2MnCr2S6", "space_group": "C2/m", "property": "refractive index and optical absorption", "method": {"name": "r²SCAN by independent particles, moved to HSE06's gap, without excitons, local fields, phonons or spin–orbit coupling", "program": "dft", "known_error": "We have no test on magnets, and in our tests on 54 other crystals with direct gaps over 1.2 eV, it missed the refractive index measured below the gap by 3% on average."}, "notes": ["In a magnet one shift for all transitions is crude, and those within an ion's own shell, which colour many such crystals, are missing.", "HSE06 can open a false gap in a magnetic chalcogenide, pnictide or intermetallic compound of V, Cr, Fe, Co or Ni that is really a metal, or make a real gap far too wide: in one of our tests three times the measured one.", "The onsets share the error of HSE06's gap. In our tests on 44 magnetic insulators of 3d metals, HSE06 missed the measured gap, mostly an edge of absorption, by 0.7 eV on average, and was usually too wide.", "Coordinates of k are in the reciprocal axes of the conventional cell.", "The remaining notes are on the crystal's structure and ground state.", "r²SCAN can choose the wrong magnetic order, or give one to a crystal that really has none."], "caution": "Some of these results are doubtful; see the notes after them.", "structure": {"cell": {"a": 6.114, "b": 10.579, "c": 7.625, "beta": 105.77}, "sites": [["K", "4g", 0, 0.1681, 0], ["Mn", "2c", 0, 0, 0.5], ["Cr", "4h", 0, 0.3327, 0.5], ["S", "4i", 0.27, 0, 0.3255], ["S", "8j", 0.2239, 0.1632, 0.6745]], "relaxed_in": "r²SCAN", "starting_structure": "a calculated one from the Alexandria database"}, "values": {"refractive_index_at_long_wavelengths": 2.8, "electronic_permittivity": 7.84, "refractive_index_at_589_nm": 2.99, "refractive_index_at_589_nm_by_polarisation": {"nearly perpendicular to the ab plane": 2.23, "along b": 3.3, "at 3° from a": 3.33}, "birefringence_at_long_wavelengths": 0.493, "birefringence_at_589_nm": 1.099, "abbe_number": null, "onset_of_direct_absorption_at_1_per_μm_eV": 1.43, "onset_above_band_gap_eV": 0.16, "onset_of_direct_absorption_at_10_per_μm_eV": 1.54, "direct_absorption_at_589_nm_per_μm": 13, "efficiency_of_an_ideal_solar_cell_0.5_μm_thick_by_direct_absorption_percent": 28.3}, "ground_state": {"method": "r²SCAN", "program": "dft", "energy_above_hull_meV_per_atom": 3, "magnetic_order": "ferromagnetic", "kind_of_order_is_decided_in_this_method": false}, "notes_on_the_results": {"notes": ["Every transition is moved up by 0.28 eV, which makes the least direct gap 1.40 eV, as in HSE06. The band gap in HSE06 is 1.26 eV, and without phonons nothing is absorbed between the two.", "The transition across r²SCAN's least direct gap, at a point near k = (0.14, 0.14, 0.36), is weak: its Kane energy 2|p|²/m is 0.01 eV, as a mean over polarisations. The first transition at that point whose mean Kane energy is 1 eV or more lies 0.98 eV higher.", "The polarisations' onsets lie close together: their spread, from where one reaches 1 per μm to where all do, is 0.05 eV.", "Up to 8 eV, the mean ε₂, smoothed by 0.1 eV, has peaks of 4.4 at 2.2 eV, 7.7 at 3.1 eV and 6.6 at 4.7 eV.", "Light of 589 nm lies above the direct gap, so the index there is the real part of a complex one, which we haven't tested and which can change fast with the wavelength. The mean index rises by 0.0538 from 656 to 486 nm, for an Abbe number of 37.2, which doesn't count, since the crystal absorbs at or near those wavelengths.", "Sunlight (AM1.5G) offers 37.0 mA/cm² above the band gap of 1.26 eV, of which a film 500 nm thick on a mirror, with no reflection at its front, absorbs 32.0 by direct transitions. With only the radiative loss of a perfect absorber with that gap, a film's efficiency would be 28.3%.", "The remaining notes are on the crystal's structure and ground state.", "The magnetic order is undecided, since the lowest states are too close to rank with confidence.", "The gap depends on the order: in r²SCAN and on the same k-points, another state, with opposed spins and no net moment, has a gap that is 0.08 eV wider.", "Without a U, the gap in r²SCAN of a compound with moments on an open d shell can be several times too narrow."]}, "run_times": {"this_property": ["HSE06 single point with band energies (11 atoms, 30 k-points, bands at 7 k-points, spin-polarised): 24 s on 16 vCPUs (Intel Xeon).", "PBEsol+U single point (11 atoms, 12 k-points, spin-polarised): 8 s on 4 vCPUs (Intel Xeon).", "HSE06 single point (11 atoms, 30 k-points, spin-polarised): 13 s on 16 vCPUs (AMD EPYC).", "r²SCAN single point with independent-particle optics (11 atoms, 192 k-points, 114 bands, k·p interpolation between the k-points, spin-polarised): 28 s on 16 vCPUs (AMD EPYC).", "r²SCAN single point with independent-particle optics (11 atoms, 192 k-points, 1 k-point for the optics, 32 empty bands, spin-polarised): 38 s on 16 vCPUs (Intel Xeon).", "Together these used 28 vCPU-minutes."]}}